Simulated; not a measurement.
{"formula": "Rb2MnSe3", "space_group": "Cmcm", "property": "Bader charges", "method": {"name": "r²SCAN+rVV10, with Bader's analysis of the density", "program": "our DFT code", "known_error": "In our tests on over 100 crystals, our DFT code's and VASP's mean charges of an element differed by 0.01 e in the median, and by about 0.3 e at most, in perchlorates, where our DFT code's match a calculation with all the electrons."}, "notes": ["Sites are numbered by element in the order of the structure's list, and are given only where an element's atoms differ by 0.05 e or more.", "A Bader charge is not an oxidation state: in a salt it's usually smaller, and in an alloy it also counts how the atoms share the space.", "Our own script averages the atoms' charges, and gives any maximum of the density on a bond between two like atoms of a non-metal or metalloid to those atoms.", "Electrons between the atoms, as in an electride, count as an atom's unless the density has a maximum there.", "The remaining notes are on the crystal's structure and ground state.", "r²SCAN+rVV10 can give a metal moments that are too large, or that the real one lacks, and can choose the wrong order."], "caution": "The crystal's structure or ground state is in some doubt; see the notes after the results.", "values": {"mean_charges_e": {"Rb": 0.81, "Mn": 1.11, "Se": -0.91}, "charges_of_unlike_sites_e": {"Se1": -1.04, "Se2": -0.84}, "mean_basin_volumes_Å3": {"Rb": 28.7, "Mn": 11.7, "Se": 37.6}}, "structure": {"cell": {"a": 12.313, "b": 9.064, "c": 6.514}, "sites": [["Rb", "8g", 0.1493, 0.1631, 0.25], ["Mn", "4c", 0, 0.5731, 0.25], ["Se", "4c", 0, 0.8352, 0.25], ["Se", "8e", 0.3639, 0, 0]], "relaxed_in": "r²SCAN+rVV10", "starting_structure": "a calculated one from the Alexandria database"}, "ground_state": {"method": "r²SCAN+rVV10", "program": "our DFT code", "energy_above_hull_meV_per_atom": 74, "magnetic_order": "ferromagnetic", "kind_of_order_is_decided_in_this_method": false}, "notes_on_the_results": {"notes": ["The remaining notes are on the crystal's structure and ground state.", "The magnetic order is undecided, since the lowest states are too close to rank with confidence.", "The ground state's bands, in r²SCAN+rVV10, touch or overlap only slightly, and that functional can close a real gap."]}, "run_times": {"this_property": ["Our DFT code, r²SCAN+rVV10 single point with Bader charges (12 atoms, 240 k-points, spin-polarised): 52 s on 16 vCPUs (Intel Xeon)."]}}